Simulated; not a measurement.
{"formula": "Fe8GaGe2", "space_group": "Immm", "property": "relaxed structure and formation energy", "method": {"name": "r²SCAN", "program": "dft", "known_error": "On magnetic metals in our tests, it missed measured formation enthalpies by 0.08 eV per atom and volumes by 2% on average. Its competing phases and elements may have used any of our builds. Put on one zero, their energies agreed within 0.13 meV per atom in nine of ten, but about one magnetic run in fifty ended in another state."}, "notes": ["A learned potential took the relaxation's first steps, and DFT finished it. No distortion of lower symmetry was looked for, except any that an order of spins or orbitals brings, so the crystal may be unstable against one.", "The hull is built from a list of measured and predicted phases of these elements, in the same method. Most of those were relaxed by a learned potential and then loosely by DFT, which in a few left the potential's cell as it was.", "In our tests the cohesive energies of 22 transition metals missed by 0.4 eV per atom on average, and a compound carries its elements' errors in proportion.", "The states at the Fermi level are averaged over about 0.1 eV.", "A label such as Fe1 counts that element's sites, in the structure's order.", "The formation energy is relative to ferromagnetic bcc Fe, α-Ga and diamond Ge.", "Our list of phases has no other structure of this formula, so none was compared.", "r²SCAN puts the magnetic metals Cr, Fe and Co too low in energy beside many of their compounds, so one that has been made can seem unstable, most of all where that element is among its competing phases. In our tests, the formation energies of CoSb, Co₂P, Zr₂Co, HfCo₂, FeGe, FeSi and Cr₃Si lay about 0.1 to 0.2 eV per atom above measured ones, but those of Pt's alloys with Cr or Fe (CrPt₃, FePt, FePt₃ and Fe₃Pt) lay about as far below.", "r²SCAN can give a metal moments that are too large, or that the real one lacks, and can choose the wrong order."], "values": {"formation_energy_eV_per_atom": 0.005, "energy_above_hull_meV_per_atom": 97, "cohesive_energy_eV_per_atom": 4.35, "band_gap_eV": 0.0, "states_at_fermi_level_per_eV_per_atom": 0.5, "unenhanced_sommerfeld_coefficient_mJ_per_K2_per_mol_of_atoms": 1.19, "density_g_per_cm3": 7.78, "volume_Å3_per_atom": 12.84, "magnetic_order": "ferromagnetic", "kind_of_order_is_decided_in_this_method": true, "net_moment_μB_per_formula_unit": 20.11, "dimensions_of_bonding": 3, "is_polar": false, "nearest_neighbours_Å": {"Fe–Ge": 2.46, "Fe–Fe": 2.52, "Fe–Ga": 2.53}, "neighbours": {"Fe1": "2 Ge at 2.46 Å, 6 Fe (4 at 2.55 and 2 at 2.57 Å) and 2 Ga at 2.67 Å", "Fe2": "8 Fe (2 at 2.52, 2 at 2.57 and 4 at 2.63 Å), 2 Ga at 2.53 Å and 2 Ge at 2.58 Å [cuboctahedron]", "Fe3": "3 Ge (2 at 2.52 and 1 at 2.55 Å), 7 Fe (1 at 2.52, 2 at 2.55 and 4 at 2.63 Å) and 1 Ga at 2.55 Å", "Ga": "12 Fe (4 at 2.53, 4 at 2.55 and 4 at 2.67 Å) [cuboctahedron]", "Ge": "10 Fe at 2.46 to 2.58 Å"}, "shortest_distances_of_other_pairs_Å": {"Ga–Ge": 3.5, "Ge–Ge": 3.67, "Ga–Ga": 3.73}, "lowest_mixture_of_other_formulas": [{"formula": "Fe6GaGe", "space_group": "P4/mmm", "share_of_atoms": 0.727, "formation_energy_eV_per_atom": -0.102, "structure_is_by_analogy": true}, {"formula": "Fe3Ge", "space_group": "Pm-3m", "share_of_atoms": 0.242, "formation_energy_eV_per_atom": -0.075, "structure_is_from": "the Materials Project"}, {"formula": "Ge", "share_of_atoms": 0.03}], "energy_above_that_mixture_meV_per_atom": 97}, "structure": {"cell": {"a": 3.729, "b": 7.104, "c": 10.663}, "sites": [["Fe", "4g", 0, 0.269, 0], ["Fe", "4i", 0, 0, 0.161], ["Fe", "8l", 0, 0.2385, 0.3366], ["Ga", "2b", 0, 0.5, 0.5], ["Ge", "4j", 0.5, 0, 0.3278]], "relaxed_in": "r²SCAN", "before_relaxation": {"source": "a calculated one from the Alexandria database", "space_group": "Immm", "cell": {"a": 3.714, "b": 6.799, "c": 11.045}, "sites": [["Fe", "4g", 0, 0.2791, 0], ["Fe", "4i", 0, 0, 0.1603], ["Fe", "8l", 0, 0.2375, 0.3388], ["Ga", "2b", 0, 0.5, 0.5], ["Ge", "4j", 0.5, 0, 0.3231]]}}, "run_times": {"relaxation_and_ground_state": ["The learned potential PET-OMat, first guess at the structure, which DFT may not use (11 atoms): 11 s on 4 vCPUs (AMD EPYC).", "r²SCAN single point, 18 runs: from 6 s (11 atoms, 80 k-points, spin-polarised) to 2.8 min (22 atoms, 336 k-points, spin-polarised) on 4 vCPUs, summing to 16 min.", "r²SCAN single point, 10 runs (spin-polarised): from 13 s (22 atoms, 162 k-points, light settings) to 22 s (11 atoms, 675 k-points) on 16 vCPUs, summing to 2.8 min.", "r²SCAN single point, 2 runs (spin-polarised): 3 s (44 atoms, 100 k-points, light settings) and 4 s (22 atoms, 400 k-points) on one H100 GPU.", "r²SCAN relaxation, 4 runs (spin-polarised): from 24 s (11 atoms, 300 k-points, 8 steps) to 88 s (22 atoms, 150 k-points, 13 steps) on 16 vCPUs, summing to 2.9 min.", "r²SCAN relaxation, 2 runs (22 atoms, spin-polarised): 5 s (180 k-points, 5 steps) and 6 s (144 k-points, 10 steps) on one H100 GPU.", "r²SCAN single point with band energies (11 atoms, 675 k-points, bands at 263 k-points, spin-polarised): 37 s on 16 vCPUs (AMD EPYC).", "Together these used 2.8 vCPU-hours and 18 s of an H100."]}}